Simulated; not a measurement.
{"formula": "K3InCl4", "space_group": "Cmmm", "property": "band gap", "method": {"name": "HSE06, without phonons or spin–orbit coupling, but for the values that name the coupling", "program": "dft"}, "notes": ["HSE06's band edges were sought on its k-mesh, at points where the ground state's bands lie at or near their edges, and where its own levels pointed to a narrower gap. So a place that symmetry doesn't fix is usually taken from those bands, and is only rough.", "Coordinates of k are in the reciprocal axes of the conventional cell."], "structure": {"cell": {"a": 8.886, "b": 12.519, "c": 4.417}, "sites": [["K", "2a", 0, 0, 0], ["K", "4f", 0.25, 0.25, 0.5], ["In", "2b", 0.5, 0, 0], ["Cl", "4h", 0.2438, 0, 0.5], ["Cl", "4i", 0, 0.2475, 0]], "relaxed_in": "r²SCAN+rVV10", "starting_structure": "a calculated one from the Alexandria database"}, "values": {"band_gap_eV": 4.3, "gap_type": "indirect", "valence_top_at": "near k = (0.25, 0, 0.5)", "conduction_bottom_at": "zone-boundary point k = (0.5, 0.5, 0)", "least_direct_gap_eV": 4.37, "least_direct_gap_at": "zone-boundary point k = (0.5, 0.5, 0)", "band_gap_with_spin_orbit_eV": 4.27}, "ground_state": {"method": "r²SCAN+rVV10", "program": "dft", "energy_above_hull_meV_per_atom": 41, "band_gap_eV": 3.72, "magnetic_order": "none"}, "notes_on_the_results": {"notes": ["The gap with spin–orbit coupling is HSE06's, less the 0.03 eV that the coupling takes from the gap in r²SCAN on this structure."], "on_the_method": {"known_error": "In our tests on ten ionic halides to which it gave 4 to 6 eV, HSE06 was 1.1 to 2.6 eV narrower than the measured band gap."}}, "run_times": {"this_property": ["HSE06 single point with band energies (8 atoms, 45 k-points, bands at 9 k-points): 13 s on 16 vCPUs (AMD EPYC).", "r²SCAN single point, 2 runs (8 atoms): 4 s (45 k-points) and 9 s (144 k-points) on 4 vCPUs (AMD EPYC).", "r²SCAN single point with band energies, 2 runs (8 atoms, 45 k-points): 9 s (bands at 74 k-points) and 18 s (bands at 34 k-points) on 4 vCPUs.", "r²SCAN+SOC single point with band energies (8 atoms, 45 k-points, with a search for the band edges over many further k-points): 9 s on 16 vCPUs (AMD EPYC).", "Together these used 8.5 vCPU-minutes.", "Of these, the runs added for a study of the band edges with spin–orbit coupling (methods run: r²SCAN, r²SCAN+SOC) used 5.1 vCPU-minutes.", "A calculation may also rest on runs that weren't added for it."]}}